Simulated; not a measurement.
{"formula": "CuFeO2", "space_group": "R-3m", "property": "relaxed structure and ground state", "method": {"name": "r²SCAN+rVV10", "program": "dft", "in_general": "The crystal is relaxed with density functional theory in a plane-wave PAW code, using r²SCAN+rVV10, with spin. That is r²SCAN, a meta-GGA functional, with the nonlocal rVV10 term for dispersion forces. DFT starts from a learned potential's guess (PET-MAD or PET-OMat) where that lies near the starting structure, and from the starting structure too where the guess goes far. A few collinear magnetic orders are tried wherever a moment survives, and the relaxation keeps the starting symmetry unless such an order lowers it. All this is at 0 K, for perfectly ordered crystals, without zero-point energy, spin–orbit coupling or a Hubbard U.", "caveats": ["r²SCAN binds monovalent Cu in oxides too weakly against divalent Cu and the metal, by about 0.1 eV for each Cu atom in our test against measurement. So it makes Cu₂O unstable against CuO and Cu, though the real one is stable."]}, "notes": ["r²SCAN binds monovalent Cu in oxides too weakly against divalent Cu and the metal, by about 0.1 eV for each Cu atom in our test against measurement. So it makes Cu₂O unstable against CuO and Cu, though the real one is stable."], "values": {"volume_Å3_per_atom": 11.2, "density_g_per_cm3": 5.61, "formation_energy_eV_per_atom": -1.241, "cohesive_energy_eV_per_atom": 4.93, "band_gap_eV": 0.63, "least_direct_gap_eV": 0.77, "magnetic_order": "antiferromagnetic", "net_spin_moment_μB_per_formula_unit": 0.0, "largest_atomic_spin_moment_μB": 3.85}, "structure": {"cell": {"a": 3.015, "c": 17.075}, "sites": [["Cu", "3a", 0, 0, 0], ["Fe", "3b", 0, 0, 0.5], ["O", "6c", 0, 0, 0.1065]], "relaxed_in": "r²SCAN+rVV10", "starting_structure": "a measured one from the Crystallography Open Database", "before_relaxation": {"space_group": "R-3m", "cell": {"a": 3.035, "c": 17.166}, "sites": [["Cu", "3a", 0, 0, 0], ["Fe", "3b", 0, 0, 0.5], ["O", "6c", 0, 0, 0.104]]}}, "measured": ["Measured at an unlisted temperature: a = 3.035 Å and c = 17.166 Å (Solid State Sciences 5, 1239, 2003; COD 1533117). The relaxed volume is 1.8% smaller. In the measured cell, the relaxed fractional coordinates put every atom within 0.05 Å of its measured place."], "notes_on_the_results": {"notes": ["Relaxed CuFeO₂: space group R-3m, 4 atoms in the primitive cell, 11.20 Å³ per atom, 5.61 g/cm³", "Neighbours: Cu has 2 O at 1.82 Å (180° apart). Fe has 6 O at 2.02 Å [FeO₆ octahedron, angles 84 to 96°]. O has 1 Cu at 1.82 Å and 3 Fe at 2.02 Å. The shortest Cu–Cu distance is 3.01 Å, Fe–Fe 3.01 Å and Cu–Fe 3.34 Å.", "Formation energy: −1.241 eV per atom, from fcc Cu (space group Fm-3m), ferromagnetic bcc Fe (space group Im-3m) and O₂ molecules.", "Magnetism: antiferromagnetic, with no net moment. Spins are opposed in 2/3 of the Fe–Fe pairs at 3.01 Å. The moments within atomic spheres, whose radii are about 0.4 of each atom's shortest bond and so grow with it, are Fe ±3.85, O ±0.09 μB.", "This is the lowest state found from 11 collinear starts. On the structure relaxed from parallel spins, rougher runs with fewer k-points give the states these energies in meV per Fe, by the share of Fe–Fe pairs that are opposed: this order (2/3 at 3.01 Å and 2/3 at 5.99 Å), −29; 2/3 at 3.01 Å and half at 5.99 Å, −28; 2/3 at 3.01 Å and 1/3 at 5.99 Å, −27; 1/3 at 3.01 Å and 5/6 at 5.99 Å, −27; parallel, 0. With each relaxed and with the full k-points, this state lies 35 meV per Fe below parallel spins. The list leaves out further states, from −25 up.", "This order strains the crystal by up to 0.5% and shifts atoms by up to 0.01 Å, which is averaged out in the structure above.", "Band gap (r²SCAN+rVV10): 0.63 eV, indirect. The least direct gap is 0.77 eV. That is in the zone of the magnetic cell, which is 4 times as large as the crystal's primitive cell and folds its bands."]}, "run_times": {"this_calculation": ["r²SCAN+rVV10 single point, 7 runs: from 6 s (4 atoms, 256 k-points, spin-polarised, light settings) to 18 s (8 atoms, 128 k-points, spin-polarised, light settings) on 4 vCPUs, summing to 80 s.", "r²SCAN+rVV10 single point, 9 runs (spin-polarised): from 4 s to 25 s (both of those: 16 atoms, 64 k-points, light settings) on 16 vCPUs, summing to 68 s.", "r²SCAN+rVV10 relaxation (4 atoms, 400 k-points, spin-polarised, 6 steps): 18 s on 4 vCPUs (Intel Xeon).", "r²SCAN+rVV10 relaxation, 2 runs (spin-polarised): 10 s (8 atoms, 200 k-points, 5 steps) and 16 s (16 atoms, 120 k-points, 6 steps) on 16 vCPUs (AMD EPYC).", "r²SCAN+rVV10 single point with band energies, 2 runs (16 atoms, 216 k-points, spin-polarised): 13 s (bands at 48 k-points) and 40 s (bands at 191 k-points) on 16 vCPUs.", "Together these used 46 vCPU-minutes."]}}